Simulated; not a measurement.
{"formula": "BaSiO3", "space_group": "P-1", "property": "band gap under pressure", "method": {"name": "r²SCAN, from cells of slightly less and more volume with the shape and atoms relaxed, at 0 K", "program": "dft", "known_error": "In our tests of r²SCAN on nine mostly stiff crystals without moments, the gap's dE/d ln V was on average 1.0 eV from the measured one and its dE/dP 7 meV per GPa, though a soft crystal's error per GPa can be many times that."}, "notes": ["The remaining notes are on the crystal's structure and ground state.", "The gap in r²SCAN is typically 20 to 30% too narrow, by our tests."], "caution": "The crystal's structure or ground state is in some doubt; see the notes after the results.", "values": {"gap_slope_with_pressure_meV_per_GPa": 72.8, "gap_slope_with_log_volume_eV": -4.7, "least_direct_gap_slope_with_log_volume_eV": -4.76, "hydrostatic_bulk_modulus_GPa": 64.5}, "structure": {"cell": {"a": 7.253, "b": 7.297, "c": 10.148, "alpha": 83.79, "beta": 69.52, "gamma": 75.51}, "sites": [["Ba", "2i", 0.1025, 0.4141, 0.1566], ["Ba", "2i", 0.249, 0.2607, 0.5067], ["Ba", "2i", 0.2701, 0.9133, 0.8454], ["Si", "2i", 0.1717, 0.8742, 0.2087], ["Si", "2i", 0.2662, 0.7685, 0.4748], ["Si", "2i", 0.4858, 0.4521, 0.7877], ["O", "2i", 0.0119, 0.2256, 0.7693], ["O", "2i", 0.107, 0.6405, 0.5521], ["O", "2i", 0.147, 0.057, 0.107], ["O", "2i", 0.185, 0.9243, 0.3603], ["O", "2i", 0.2523, 0.5188, 0.8811], ["O", "2i", 0.3312, 0.8799, 0.5727], ["O", "2i", 0.3916, 0.7233, 0.1322], ["O", "2i", 0.4081, 0.3708, 0.2422], ["O", "2i", 0.4819, 0.6391, 0.3644]], "relaxed_in": "r²SCAN", "starting_structure": "a calculated one from the Alexandria database"}, "ground_state": {"method": "r²SCAN", "program": "dft", "energy_above_hull_meV_per_atom": 28, "band_gap_eV": 4.93, "magnetic_order": "none"}, "notes_on_the_results": {"notes": ["With 2% less and more volume (steps of 0.02 in ln V), and the shape and atoms relaxed, the pressure changes by +1.35 and −1.23 GPa, which is a bulk modulus of 64.5 GPa. Each 1% of volume changes a by 0.36%, b by 0.41% and c by 0.34%, and the angles too.", "The r²SCAN gap changes by +96 meV when squeezed and by −92 meV when stretched, so dE/d ln V is −4.70 eV and dE/dP is 72.8 meV per GPa.", "The least direct gap changes by +97 meV when squeezed and by −93 meV when stretched, so its dE/d ln V is −4.76 eV and its dE/dP is 73.8 meV per GPa.", "The remaining notes are on the crystal's structure and ground state.", "The crystal lies 28 meV per atom above another structure of this formula, one from the Materials Project in space group C2/c.", "Another structure of this formula, one from the Materials Project in space group P2_12_12_1, lies 13 meV per atom below the crystal."]}, "run_times": {"this_property": ["r²SCAN relaxation in a fixed cell, 9 runs (30 atoms, 90 k-points): from 35 s (3 steps) to 55 s (6 steps) on 16 vCPUs (AMD EPYC), summing to 7.0 min.", "r²SCAN single point with band energies, 3 runs (30 atoms, bands at 54 k-points): from 15 s (24 k-points) to 18 s (18 k-points) on 16 vCPUs (AMD EPYC), summing to 50 s.", "Together these used 2.1 vCPU-hours."]}}